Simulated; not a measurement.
{"formula": "C6H12CaCoO12", "space_group": "C2/c", "property": "band gap", "method": {"name": "HSE06, without phonons or spin–orbit coupling", "program": "dft", "known_error": "In our tests on 44 magnetic insulators of 3d metals, HSE06 missed the measured gap, mostly an edge of absorption, by 0.7 eV on average, and was usually too wide."}, "notes": ["Excitations within a partly filled d shell can absorb light far below this gap.", "Coordinates of k are in the reciprocal axes of the conventional cell.", "The remaining notes are on the crystal's structure and ground state.", "r²SCAN+U+rVV10 can choose the wrong magnetic order, or give one to a crystal that really has none."], "caution": "The crystal's structure or ground state is in some doubt; see the notes after the results.", "values": {"band_gap_eV": 4.91, "gap_type": "direct", "valence_top_at": "zone-boundary point k = (0.5, 0.5, −0.5)", "conduction_bottom_at": "zone-boundary point k = (0.5, 0.5, −0.5)", "least_direct_gap_eV": 4.91, "sizes_of_the_largest_moments_within_atomic_spheres_μB": {"Co": 2.65}}, "structure": {"cell": {"a": 13.431, "b": 7.531, "c": 12.992, "beta": 119.92}, "sites": [["Ca", "4e", 0, 0.1222, 0.25], ["Co", "4c", 0.25, 0.25, 0], ["H", "8f", 0.0385, 0.1926, 0.9721], ["H", "8f", 0.1027, 0.2982, 0.092], ["H", "8f", 0.111, 0.3843, 0.623], ["H", "8f", 0.1489, 0.3282, 0.4507], ["H", "8f", 0.1661, 0.1404, 0.5092], ["H", "8f", 0.251, 0.339, 0.7395], ["C", "8f", 0.1255, 0.1712, 0.7376], ["C", "8f", 0.1572, 0.4953, 0.2902], ["C", "8f", 0.161, 0.3523, 0.717], ["O", "8f", 0.0706, 0.0713, 0.6495], ["O", "8f", 0.1087, 0.2203, 0.4515], ["O", "8f", 0.1039, 0.2714, 0.0192], ["O", "8f", 0.1142, 0.352, 0.2367], ["O", "8f", 0.1509, 0.1192, 0.8412], ["O", "8f", 0.2, 0.4868, 0.9016]], "relaxed_in": "r²SCAN+U+rVV10 (U = 2.3 eV on Co)", "starting_structure": "a measured one from the Crystallography Open Database"}, "ground_state": {"method": "r²SCAN+U+rVV10", "program": "dft", "energy_above_hull_meV_per_atom": 69, "band_gap_eV": 3.87, "magnetic_order": "antiferromagnetic", "kind_of_order_is_decided_in_this_method": false}, "notes_on_the_results": {"notes": ["The remaining notes are on the crystal's structure and ground state.", "The magnetic order is undecided, since the lowest states are too close to rank with confidence."]}, "run_times": {"this_property": ["HSE06 single point with band energies (64 atoms, 12 k-points, bands at 4 k-points, spin-polarised): 5.7 min on 16 vCPUs (Intel Xeon)."]}}